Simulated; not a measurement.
{"formula": "SrAuSi3", "space_group": "I4mm", "property": "relaxed structure and ground state", "method": {"name": "vdW-DF3-opt2", "program": "VASP 6.6.1", "in_general": "The crystal is relaxed with density functional theory in VASP, a plane-wave PAW code, using vdW-DF3-opt2, a nonlocal van der Waals functional, with spin. DFT starts from a learned potential's guess (PET-MAD or PET-OMat) where that lies near the starting structure, and from the starting structure too where the guess goes far. A few collinear magnetic orders are tried wherever a moment survives, and the relaxation keeps the starting symmetry unless such an order lowers it. All this is at 0 K, for perfectly ordered crystals, without zero-point energy, spin–orbit coupling or a Hubbard U. VASP gives the energies, forces and stresses, and our own optimiser moves the atoms and the cell, with the stress corrected for the finite cutoff."}, "structure": {"cell": {"a": 4.441, "c": 9.836}, "sites": [["Sr", "2a", 0, 0, 0], ["Au", "2a", 0, 0, 0.3665], ["Si", "2a", 0, 0, 0.6213], ["Si", "4b", 0, 0.5, 0.2432]], "relaxed_in": "vdW-DF3-opt2", "starting_structure": "a calculated one from the Materials Project", "before_relaxation": {"space_group": "I4mm", "cell": {"a": 4.428, "c": 9.91}, "sites": [["Sr", "2a", 0, 0, 0], ["Au", "2a", 0, 0, 0.3658], ["Si", "2a", 0, 0, 0.6205], ["Si", "4b", 0, 0.5, 0.2432]]}}, "values": {"volume_Å3_per_atom": 19.4, "density_g_per_cm3": 6.31, "formation_energy_eV_per_atom": -0.4, "band_gap_eV": 0.0, "magnetic_order": "none"}, "notes_on_the_results": {"notes": ["Relaxed SrAuSi₃: space group I4mm, 5 atoms in the primitive cell, 19.40 Å³ per atom, 6.31 g/cm³", "Neighbours: Sr has 12 Si (4 at 3.26 and 8 at 3.36 Å) and 4 Au at 3.40 Å [1 more Si at 3.72 Å]. Au has 5 Si (1 at 2.51 and 4 at 2.53 Å) and 4 Sr at 3.40 Å. Si1 has 1 Au at 2.51 Å, 4 Si at 2.52 Å and 4 Sr at 3.36 Å [1 more Sr at 3.72 Å]. Si2 has 2 Si at 2.52 Å, 2 Au at 2.53 Å and 4 Sr (2 at 3.26 and 2 at 3.36 Å) [4 more Si at 3.14 Å].", "Formation energy: −0.400 eV per atom, from fcc Sr (space group Fm-3m), fcc Au (space group Fm-3m) and Si (space group Fd-3m).", "Magnetism: no moments survive from a start with parallel spins.", "Band gap (vdW-DF3-opt2): none, so it is a metal. The density of states at the Fermi level, averaged over about 0.1 eV, is 0.25 per eV per atom."]}, "run_times": {"this_calculation": ["VASP, vdW-DF3-opt2 single point, 2 runs (5 atoms): 24 s (75 k-points, spin-polarised, light settings) and 33 s (512 k-points) on 16 vCPUs (Intel Xeon).", "The learned potential PET-OMat, finite-difference Hessian to precondition DFT's relaxation, 2 runs (5 atoms): 11 to 12 s each on 4 vCPUs (AMD EPYC).", "VASP, vdW-DF3-opt2 relaxation, 2 runs (5 atoms): 54 s (200 k-points, 3 steps) and 1.8 min (512 k-points, 4 steps) on 16 vCPUs.", "VASP, vdW-DF3-opt2 single point with band energies (5 atoms, 512 k-points, bands at 114 k-points): 58 s on 16 vCPUs (Intel Xeon).", "Together these used 75 vCPU-minutes."]}}